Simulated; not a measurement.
{"formula": "HgZn2S3", "space_group": "Fdd2", "property": "point defect", "of": {"defect": "interstitial S"}, "method": {"name": "r²SCAN supercell at one k-point, searched from several starting structures in PBEsol, corrected for its size, and set against HSE06's band edges", "program": "VASP 6.6.1, with our DFT code for the band edges and the permittivity, and pydefect 0.10.1 for the correction"}, "notes": ["Charges from +2 to −2 were calculated, in a supercell of 72 atoms whose images lie 11.1 Å apart. There, at one mean-value k-point, away from Γ, VASP relaxed 16 defect structures with PBEsol, and then, with r²SCAN, the best at each charge that the defect held. A relaxation stops, often at its first step in the second functional, once it is predicted to gain under 4 meV more in the first or 8 meV in the second, and that gain is counted. One that runs out of steps may have up to 50 meV left. The size correction (after Kumagai and Oba) uses a static permittivity of 11.5 to 12.2 by axis.", "The remaining notes are on the crystal's structure and ground state.", "The gap in r²SCAN is typically 20 to 30% too narrow, by our tests."], "caution": "Some of these results are doubtful; see the notes after them.", "values": {"host_band_gap_eV": 2.11, "stable_charges": [2, 1, 0], "transition_levels": [{"charges": "+2/+1", "above_valence_band_eV": 0.26, "below_conduction_band_eV": 1.85}, {"charges": "+1/0", "above_valence_band_eV": 0.59, "below_conduction_band_eV": 1.51}], "formation_energy_with_fermi_level_at_valence_band_top_eV": {"+2": 0.87, "+1": 1.12, "0": 1.71, "-2": 6.87}, "formation_energy_with_fermi_level_in_mid_gap_eV": 1.71, "growth_for_these_energies": {"favours_the_defect": "most", "chemical_potentials_from_elements_at_0_K_eV": {"S": 0.0}, "in_equilibrium_with": ["the phases into which the crystal would decompose, in its place", "elemental S"]}, "opposite_growth": {"chemical_potentials_from_elements_at_0_K_eV": {"S": -0.48}, "in_equilibrium_with": ["the phases into which the crystal would decompose, in its place", "elemental Hg", "solid HgS from the Materials Project"], "adds_to_formation_energy_eV": 0.48}, "unpaired_electrons": {"+2": 0, "+1": 1, "0": 0}, "capture_of_a_carrier": {"charge_before": 1, "captures": "electron", "zero_phonon_line_eV": 1.51, "relaxation_energy_eV": 0.56, "mean_phonon_energy_meV": null, "huang_rhys_factor": null, "classical_barrier_to_nonradiative_capture_eV": null, "emission_peak_if_radiative_eV": 0.96, "emission_width_at_300_K_eV": 0.42}}, "structure": {"cell": {"a": 7.88, "b": 23.652, "c": 11.056}, "sites": [["Hg", "16b", 0.0033, 0.1707, 0], ["Zn", "8a", 0, 0, 0.4993], ["Zn", "8a", 0, 0, 0.9994], ["Zn", "16b", 0.0003, 0.165, 0.4996], ["S", "16b", 0.0012, 0.2584, 0.1338], ["S", "16b", 0.0161, 0.4207, 0.6224], ["S", "16b", 0.0174, 0.0824, 0.617]], "relaxed_in": "r²SCAN", "starting_structure": "a calculated one from the Alexandria database"}, "ground_state": {"method": "r²SCAN", "program": "our DFT code", "energy_above_hull_meV_per_atom": 21, "magnetic_order": "none"}, "notes_on_the_results": {"notes": ["Aligned by the mean electrostatic potential, HSE06's valence-band top lies 0.41 eV below r²SCAN's, and its conduction-band bottom 0.23 eV above r²SCAN's, whose gap is 1.46 eV with the supercell's settings. These values leave out spin–orbit coupling, which hardly changes the ground state's gap. Unless it is said below, a deep level stays put while those edges move, so its depth changes by that edge's shift.", "No negative state was found to be stable in the gap (though the crossing (0/−2) lies only 0.47 eV inside the conduction band).", "At a charge of 0, it has 1 S at 2.04 Å and 2 Zn at 2.29 to 2.32 Å, and one S atom has moved 1.1 Å away from it. At a charge of +1, with one unpaired electron and 62% of the atoms' spin on two S, it has 1 S at 1.97 Å and 1 Zn at 2.34 Å, and one S atom has moved 0.8 Å away from it. At a charge of +2, it has 2 S at 2.03 to 2.18 Å, and one Zn atom has moved 0.8 Å away from it.", "These energies put the crystal 21 meV per atom above its competing phases of other formulas, which is within the functional's error, so it is taken as level with them, which narrows the chemical potentials' range or fixes them.", "At a charge of +1 the defect can capture an electron from the conduction-band bottom, which frees 1.51 eV. The atoms then rearrange, by 15.1 amu^½ Å in mass-weighted distance, and give 0.56 eV to phonons, so the emission peaks at 0.96 eV. Of that relaxation, 0.12 eV is the correction for the cell's size, mostly for the ions' polarisation beyond it. The motion and its forces are only those within the cell. An atom moves by 1.5 Å or more, so that distance is too long if a like site lies nearer. By the forces that set off that motion, the phonons' mean energy is 28 meV, and so the Huang–Rhys factor is 20. That makes the band 0.29 eV wide at half its height in the cold, and 0.42 eV at 300 K. The two states' parabolas cross 0.41 eV up, which is the classical barrier to capture without light. Any error in HSE06's gap passes into these energies. One pair of parabolas doesn't describe so long a move, so the phonons' energy, the Huang–Rhys factor and the barrier can't be trusted. In our tests in GaN, this method's emission peaks were 0.15 to 0.9 eV too low.", "That near the valence-band top, and at so high a charge, (+2/+1) may not lie in the gap at all, given the error of the correction for the cell's size.", "With the Fermi level at the valence-band top, the formation energy is 4.94 eV at a charge of −1. By these runs that charge is never stable, and in a larger cell the defect may not keep it.", "The level (+2/+1) lies inside r²SCAN's own valence band, and would leave the gap if it moved with that edge to HSE06's. Each charge's spin was chosen at a k-point that splits degenerate levels, and in PBEsol unless another came close there, so a higher one may be the true one. Only its likeliest places were calculated, so a lower one may have been missed. Only the nearest neighbours are listed, so longer bonds may be left out."], "on_the_method": {"known_error": "This sort of defect wasn't checked systematically, but donors' levels deeper than 0.1 eV were 0.4 eV from measured ones on average, and anion vacancies' 0.6 eV; formation energies were 0.5 eV off for Schottky and Frenkel pairs, nearly all in halides, and a like calculation of neutral oxygen vacancies was 0.8 eV off."}}, "run_times": {"this_property": ["Our DFT code, r²SCAN single point (24 atoms, 25 k-points): 24 s on 4 vCPUs (AMD EPYC).", "Our DFT code, HSE06 single point (24 atoms, 32 k-points): 2.3 min on 32 vCPUs (AMD EPYC).", "Our DFT code, r²SCAN single point with band energies (24 atoms, 48 k-points, bands at 4 k-points): 37 s on 4 vCPUs (AMD EPYC).", "Our DFT code, r²SCAN DFPT Γ-point phonons, permittivity and Born charges with their ground state (24 atoms, 48 k-points, further k-points of its own for the field's response): 6.1 min on 16 vCPUs (AMD EPYC).", "pydefect, finite-size charge corrections, 16 runs: 2 to 3 s each on 4 vCPUs, summing to 34 s.", "Its runs, timed or not, include those on the perfect crystal, and any on an element, but not those behind its hull of competing phases."]}}